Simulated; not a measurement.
{"reaction": "[Fe(H₂O)₆]³⁺ + C₃H₁₀N₂ ⇌ [Fe(C₃H₁₁N₂)(OH)(H₂O)₄]³⁺ + H₂O", "what": "Binding of C₃H₁₀N₂, to give Fe(III) with 1 × 1,3-diaminopropane, at a net charge of +3", "ligand": {"name": "1,3-diaminopropane", "as_a_neutral_molecule": "C₃H₁₀N₂", "SMILES_without_its_movable_protons,_and_with_its_donors_numbered": "[NH2:1]CCC[NH2:2]"}, "about": "An equilibrium in water at 25 °C and infinite dilution, of the sort that decides what wet etches, cleans and polishes dissolve and keep in solution. A complex here has one central atom, and is given in its lowest form found, with whatever number of bound waters that has. Ions and ligands are crossed to fill series, so many of these species would really precipitate, polymerise or react further, or form too slowly to be seen, and none of that is considered.", "series": ["Binding of C₃H₁₀N₂, to give M(III) with 1 × 1,3-diaminopropane, at a net charge of +3", "Binding of L, with a charge of 0, to give Fe(III) with 1 × L, at a net charge of +3", "Binding of C₃H₁₀N₂, to give Fe(III) with n × 1,3-diaminopropane, at a net charge of +3"], "method": {"solvent": "There are two models of the water, both inside a continuum. The fuller one gives each solute 12 explicit outer waters, beyond any that are bound to its centre. The other has no outer waters. The continuum has no hydrogen bonds, and hydrates small or highly charged ions too weakly, so without outer waters a reaction that neutralises charge is often too favourable by many powers of ten.", "structures": "The learned potential OrbMol-v2, with a cheap continuum and corrections from DFT, searched the number of bound waters, the donors, the protons' places, the shape and the conformation. The lowest forms were then relaxed in B3LYP-D4 by PySCF, in C-PCM water with SMD's radii, with def2-SVP on H to F, def2-TZVP on heavier atoms (less the main groups' f functions), and diffuse functions on N, chalcogens and halogens. They were ranked by their free energy in ωB97M-V, the main method, less 8 kJ/mol for each bound water, which is our estimate of its gain from outer waters. The lowest was given outer waters, as were any close second and any likely form with one or two more bound waters, which may last only among outer ones. The lowest of those was then taken, by that method and the potential's vibrations, or by DFT's own where those were in doubt. It's used in every method. The model with no outer waters uses the form from which that cluster was begun, which needn't be its own lowest. Except under its clusters, a species is described below as it is with no outer waters.", "outer_waters": "The learned potential searched about 250 arrangements of the outer waters on that form, and B3LYP-D4 relaxed the whole of the likeliest cluster in which the solute keeps its protons and ligands. Its vibrations are from one-sided differences of DFT's forces, less the potential's estimate of their anharmonic error. A solute X has the chemical potential of X(H₂O)₁₂, less that of (H₂O)₁₂ at a twelfth of the liquid's concentration. One minimum so stands for the liquid's many arrangements. Bound waters may come off as it relaxes, which leaves more than 12 outer ones, and those further ones are subtracted at water's own chemical potential. The solute's conformation isn't searched again among the waters, so it may keep an inner hydrogen bond that they would really open. A free ligand, or an ion with only water's ligands, usually has the mean of two or three independent searches. Any CCSD(T) value with outer waters is ωB97M-V's, plus what CCSD(T) changes in the reaction without them, in which each proton is for this counted as H₃O⁺ less H₂O. There is none if a species has another form among the waters.", "free_energies": "All methods share the terms for nuclear motion: a rigid rotor with B3LYP-D4's unscaled harmonic vibrations, from differences of its forces, with Grimme's free-rotor entropy for modes under about 100 cm⁻¹. Small imaginary wavenumbers, which waters' nearly free turns often give, count as real. The terms include the spin's multiplicity and the symmetry number, which for a complex and its clusters is that of its donors on the nearest ideal polyhedron, halved if it's chiral and its ligand isn't. A linear complex has the whole molecule's, if that is larger. Other forms, conformers and orbital degeneracy aren't counted. Solutes are at 1 mol/L, and water is the pure liquid.", "stand_ins": "So it searched again, with a closed-shell element standing in for the centre, for the forms of [Fe(C₃H₁₁N₂)(OH)(H₂O)₄]³⁺. DFT relaxed both results with the real element, and the second was taken if it was clearly lower or a new form.", "energies": "Final energies are single points by PySCF, in the def2-TZVPD basis with density fitting, in SMD's continuum of water at 25 °C, with SMD18's radii for Br and I and at least 2 Å for each metal. Elements past Kr have def2's scalar-relativistic core potentials, and there is no other relativity, no spin–orbit coupling and no counterpoise correction. The second continuum is C-PCM, with 1.2 times the van der Waals radii (1.32 Å for H, and at least 2.4 Å for metals) and no surface tensions. The values in a vacuum are on the same structures. There most ions with two or more negative charges don't bind their last electrons, which only the basis holds in. Open shells are unrestricted. Several fillings of the centre's open shell were tried where its levels lie close.", "water": "With outer waters, a water molecule's chemical potential is the step from (H₂O)₁₂ to (H₂O)₁₃, by the means of about 16 searches of each. Without them, it's that of one molecule in the continuum, at 55.34 mol/L.", "properties": "Charges, spins and Wiberg's bond orders are of ωB97M-V's orbitals in SMD, in intrinsic atomic orbitals that are built on the free atoms' Hartree–Fock orbitals. The frontier levels are that calculation's too, where the lowest empty one is often a diffuse state, and the dipole is about the centre of mass.", "tests": "Of 464 species that were searched again with twice the starts, 13 came out over 14 kJ/mol lower with outer waters, which is 2.5 powers of ten in a constant, and 13 as much higher. The largest fall was 25 kJ/mol. Of 925 searches of outer waters on ions that had several, 1 ended over 25 kJ/mol above their middle one, or the lower of two. Such a stray is left out, but wouldn't be noticed in a complex with a ligand, which nearly always has only one. In 189 reactions with no outer waters, ωB97M-V/def2-QZVPPD was 2.9 kJ/mol from the main method on average (4.2% of their free energies' mean size). In 189 reactions with no outer waters, ωB97M-V by Psi4 was 0.9 kJ/mol from the main method on average (1.3% of their free energies' mean size).", "runs": "The runs below include those on rival forms, whose warnings needn't apply to the forms that are used."}, "results": [{"model": "with 12 outer waters", "equation": "[Fe(H₂O)₆]³⁺ + C₃H₁₀N₂ ⇌ [Fe(C₃H₁₁N₂)(OH)(H₂O)₄]³⁺ + H₂O", "known_error": "Against 553 binding constants that were measured, or follow from measured constants, ωB97M-V's values with 12 outer waters were 2.5 powers of ten off on average (50% of their mean size), with a mean error of +1.8. The other methods' average misses were: PBE0-D3(BJ) 3.3, r²SCAN-D4 2.9, CCSD(T) 2.5 (on 131). Between like-charged cases that differ only in the ion or the ligand, the 2741 changes were off by 67% of their measured mean size, and 92% of the 1754 of a power of ten or more had the right sign. Within one oxidation state, the 2708 changes were off by 67% of their measured mean size, and 92% of the 1736 of a power of ten or more had the right sign. The check of ωB97M-V, whose marks were 2 powers of ten, 50% and 85%, was missed. For the 172 with a ligand that we class, like this one, as binding by two donors, the mean error was +2.3, with a standard deviation of 1.8. For the 19 with this ion, the mean error was +2.4, with a standard deviation of 4.2. For the 2 with this ligand, the mean error was +3.4. Too few have this case's charges to give an error for those.", "scatter": "Independent searches of one solute's outer waters scatter by about 6 kJ/mol, which here is a standard deviation of about 1.3 in the value.", "log₁₀ K of binding": {"ωB97M-V": 9.1, "PBE0-D3(BJ)": 9.3, "r²SCAN-D4": 9.5}, "agreement": "The 3 methods agree in sign, and span 0.4, or 4% of ωB97M-V's value. They share the structures and the model of the water, whose errors aren't in that spread."}, {"model": "with no outer waters", "equation": "[Fe(H₂O)₆]³⁺ + C₃H₁₀N₂ ⇌ [Fe(C₃H₁₁N₂)(OH)(H₂O)₄]³⁺ + H₂O", "known_error": "Against 553 binding constants that were measured, or follow from measured constants, ωB97M-V's values with no outer waters were 9.3 powers of ten off on average (185% of their mean size), with a mean error of +9.3. The other methods' average misses were: PBE0-D3(BJ) 10.0, r²SCAN-D4 10.1, LC-ωPBE-D3(BJ) 10.4, CCSD(T) 9.1 (on 188). Between like-charged cases that differ only in the ion or the ligand, the 2741 changes were off by 121% of their measured mean size, and 93% of the 1754 of a power of ten or more had the right sign. Within one oxidation state, the 2708 changes were off by 120% of their measured mean size, and 93% of the 1736 of a power of ten or more had the right sign. The check of ωB97M-V, whose marks were 2 powers of ten, 50% and 85%, was missed. For the 172 with a ligand that we class, like this one, as binding by two donors, the mean error was +9.8, with a standard deviation of 4.6. For the 19 with this ion, the mean error was +18.2, with a standard deviation of 9.7. For the 2 with this ligand, the mean error was +6.6. Too few have this case's charges to give an error for those.", "log₁₀ K of binding": {"ωB97M-V": 19.4, "PBE0-D3(BJ)": 21.0, "r²SCAN-D4": 21.5, "LC-ωPBE-D3(BJ)": 22.2}, "agreement": "The 4 methods agree in sign, and span 2.8, or 14% of ωB97M-V's value. They share the structures and the model of the water, whose errors aren't in that spread.", "in_another_continuum": {"ωB97M-V in C-PCM": 25.6}}], "free_energy's_parts_kJ_per_mol": {"ωB97M-V energy in a vacuum": -342.9, "ωB97M-V SMD solvation": 209.7, "B3LYP-D4 nuclear motion, with spin and symmetry": 22.6, "total with no outer waters": -110.5, "ωB97M-V change to the model with outer waters": 58.6, "total with 12 outer waters": -51.9}, "species": [{"species": "[Fe(H₂O)₆]³⁺", "spin": "sextet", "spins_tried": ["sextet"], "ωB97M-V_⟨S²⟩": 8.754, "coordination_number": 6, "shape": "octahedral", "bonds_to_the_centre": [{"donor": "H₂O", "B3LYP-D4_lengths_Å": [2.031, 2.032, 2.033, 2.034, 2.035, 2.036], "ωB97M-V_bond_orders": [0.27, 0.26, 0.27, 0.27, 0.27, 0.27]}], "ωB97M-V_charges_e": {"Fe": 2.03, "H₂O, on average": 0.16}, "ωB97M-V_spin_on_the_centre": 4.42, "most_positive_proton": {"on": "O", "ωB97M-V_charge_e": 0.46, "B3LYP-D4_bond_length_Å": 0.974}, "ωB97M-V_levels_eV": {"highest filled": -12.939, "lowest empty": -2.692}, "ωB97M-V_dipole_D": 3.85, "ωB97M-V_SMD_solvation_energy_kJ_per_mol": -1959.8, "B3LYP-D4_zero_point_energy_kJ_per_mol": 389.2, "symmetry_number": 24, "searched": {"relaxations by the learned potential": 264, "constitutions ranked by DFT": 7, "forms that DFT began to relax": 4}, "its_clusters_with_outer_waters": [{"hydrogen_bonds_given_to_the_outer_waters": 12, "hydrogen_bonds_taken_from_them": 2, "ωB97M-V_charge_on_them_e": 1.03, "B3LYP-D4_bonds_to_the_centre_Å": {"H₂O": [2.023, 2.024, 2.038, 2.044, 2.055, 2.057]}, "ωB97M-V_chemical_potential_less_that_with_no_outer_waters_kJ_per_mol": -102.1}, {"hydrogen_bonds_given_to_the_outer_waters": 12, "hydrogen_bonds_taken_from_them": 1, "ωB97M-V_charge_on_them_e": 1.04, "B3LYP-D4_bonds_to_the_centre_Å": {"H₂O": [2.01, 2.022, 2.025, 2.03, 2.066, 2.083]}, "ωB97M-V_chemical_potential_less_that_with_no_outer_waters_kJ_per_mol": -101.3}, {"hydrogen_bonds_given_to_the_outer_waters": 12, "hydrogen_bonds_taken_from_them": 1, "ωB97M-V_charge_on_them_e": 1.06, "B3LYP-D4_bonds_to_the_centre_Å": {"H₂O": [2.021, 2.022, 2.025, 2.046, 2.066, 2.074]}, "ωB97M-V_chemical_potential_less_that_with_no_outer_waters_kJ_per_mol": -102.6}]}, {"species": "C₃H₁₀N₂", "spin": "singlet", "most_positive_proton": {"on": "N", "ωB97M-V_charge_e": 0.289, "B3LYP-D4_bond_length_Å": 1.022}, "ωB97M-V_most_negative_donor's_charge_e": -0.72, "ωB97M-V_levels_eV": {"highest filled": -8.864, "lowest empty": 1.436}, "ωB97M-V_dipole_D": 2.44, "ωB97M-V_SMD_solvation_energy_kJ_per_mol": -39.0, "B3LYP-D4_zero_point_energy_kJ_per_mol": 362.8, "symmetry_number": 2, "searched": {"relaxations by the learned potential": 132, "constitutions ranked by DFT": 1, "forms that DFT began to relax": 5}, "its_clusters_with_outer_waters": [{"hydrogen_bonds_given_to_the_outer_waters": 0, "hydrogen_bonds_taken_from_them": 2, "ωB97M-V_charge_on_them_e": -0.26, "ωB97M-V_chemical_potential_less_that_with_no_outer_waters_kJ_per_mol": 13.5}, {"hydrogen_bonds_given_to_the_outer_waters": 0, "hydrogen_bonds_taken_from_them": 2, "ωB97M-V_charge_on_them_e": -0.23, "ωB97M-V_chemical_potential_less_that_with_no_outer_waters_kJ_per_mol": 12.5}, {"hydrogen_bonds_given_to_the_outer_waters": 1, "hydrogen_bonds_taken_from_them": 2, "ωB97M-V_charge_on_them_e": -0.23, "ωB97M-V_chemical_potential_less_that_with_no_outer_waters_kJ_per_mol": 10.0}]}, {"species": "[Fe(C₃H₁₁N₂)(OH)(H₂O)₄]³⁺", "spin": "sextet", "spins_tried": ["sextet"], "ωB97M-V_⟨S²⟩": 8.757, "coordination_number": 6, "shape": "octahedral", "opposite_each_other": ["H₂O and H₂O", "H₂O and OH", "H₂O and amine N of C₃H₁₁N₂"], "bonds_to_the_centre": [{"donor": "amine N of C₃H₁₁N₂", "B3LYP-D4_lengths_Å": [2.137], "ωB97M-V_bond_orders": [0.29]}, {"donor": "OH", "B3LYP-D4_lengths_Å": [1.832], "ωB97M-V_bond_orders": [0.7]}, {"donor": "H₂O", "B3LYP-D4_lengths_Å": [2.094, 2.103, 2.124, 2.182], "ωB97M-V_bond_orders": [0.22, 0.21, 0.19, 0.15]}], "ωB97M-V_charges_e": {"Fe": 1.89, "C₃H₁₁N₂": 1.19, "H₂O, on average": 0.12, "OH": -0.55}, "ωB97M-V_spin_on_the_centre": 4.29, "the_ligands'_movable_protons_are_on": {"amine N": 1}, "most_positive_proton": {"on": "O", "ωB97M-V_charge_e": 0.448, "B3LYP-D4_bond_length_Å": 0.972}, "ωB97M-V_levels_eV": {"highest filled": -10.639, "lowest empty": -1.377}, "ωB97M-V_dipole_D": 20.08, "ωB97M-V_SMD_solvation_energy_kJ_per_mol": -1758.3, "B3LYP-D4_zero_point_energy_kJ_per_mol": 704.1, "symmetry_number": 1, "searched": {"relaxations by the learned potential": 528, "constitutions ranked by DFT": 45, "forms that DFT began to relax": 21}, "other_forms": [{"form": "[Fe(C₃H₁₁N₂)(OH)(H₂O)₃]³⁺", "spin": "sextet", "shape": "trigonal bipyramidal", "donors": {"amine N of C₃H₁₁N₂": 1, "OH": 1, "H₂O": 3}, "the_ligands'_movable_protons_are_on": {"amine N": 1}, "free_energy_above_it_with_no_outer_waters_kJ_per_mol": {"ωB97M-V": 28.5, "PBE0-D3(BJ)": 22.9, "r²SCAN-D4": 26.9, "LC-ωPBE-D3(BJ)": 19.9}}], "B3LYP-D4_harmonic_wavenumbers_cm⁻¹": "27 38 55 74 92 92 109 113 125 132 143 157 163 166 173 178 187 199 207 224 271 292 296 337 344 350 395 399 412 421 452 551 557 606 612 618 629 640 666 773 825 898 932 984 1017 1074 1100 1108 1178 1202 1289 1339 1374 1381 1410 1421 1428 1464 1469 1490 1563 1571 1576 1582 1586 1606 1606 3050 3076 3097 3105 3136 3163 3408 3454 3490 3496 3524 3730 3734 3735 3741 3787 3807 3811 3812 3814", "B3LYP-D4_atoms_Å": "Fe 0.000 0.000 0.000; N 1.995 0.089 -0.761; C 2.925 1.071 -0.159; C 4.316 1.081 -0.797; C 5.131 -0.200 -0.671; N 5.472 -0.521 0.753; H 2.365 -0.862 -0.671; H 1.910 0.263 -1.768; H 2.976 0.864 0.920; H 2.476 2.067 -0.271; H 4.885 1.917 -0.359; H 4.220 1.295 -1.874; H 6.086 -0.096 -1.202; H 4.610 -1.079 -1.075; H 4.638 -0.734 1.318; H 6.088 -1.343 0.809; O -0.280 -1.829 -0.999; O 0.937 -1.240 1.531; O -0.771 1.060 -1.280; O 0.190 1.539 1.408; O -1.816 -0.494 0.985; H -0.270 1.483 -1.995; H -1.933 -0.160 1.891; H 0.315 2.437 1.056; H 1.757 -0.919 1.943; H 0.310 -2.567 -0.769; H -0.324 -1.799 -1.970; H 5.962 0.261 1.211; H 0.354 -1.485 2.270; H -2.060 -1.435 1.009; H 0.842 1.427 2.120", "its_clusters_with_outer_waters": [{"hydrogen_bonds_given_to_the_outer_waters": 10, "hydrogen_bonds_taken_from_them": 3, "ωB97M-V_charge_on_them_e": 0.66, "B3LYP-D4_bonds_to_the_centre_Å": {"amine N of C₃H₁₁N₂": [2.16], "OH": [1.861], "H₂O": [2.096, 2.1, 2.104, 2.164]}, "ωB97M-V_chemical_potential_less_that_with_no_outer_waters_kJ_per_mol": -40.4}], "the_first_cluster's_B3LYP-D4_atoms_Å": "Fe 0.000 0.000 0.000; N 1.939 0.314 -0.898; C 2.797 1.363 -0.310; C 4.074 1.642 -1.106; C 5.015 0.463 -1.322; N 5.531 -0.106 -0.038; H 2.429 -0.584 -0.919; H 1.737 0.547 -1.875; H 3.026 1.074 0.723; H 2.206 2.286 -0.257; H 4.619 2.456 -0.599; H 3.804 2.020 -2.106; H 5.888 0.781 -1.908; H 4.532 -0.364 -1.861; H 4.783 -0.594 0.522; H 6.267 -0.800 -0.218; O -0.478 -1.138 -1.698; O 0.940 -1.754 0.849; O -0.677 1.605 -0.655; O 0.442 0.885 1.848; O -1.802 -0.775 0.761; H -0.346 1.938 -1.525; H -1.943 -0.520 1.705; H 0.432 1.882 1.787; H 1.911 -1.667 1.047; H -0.259 -2.100 -1.624; H -0.146 -0.822 -2.578; H 5.945 0.624 0.556; H 0.506 -2.048 1.701; H -1.874 -1.772 0.756; H 1.218 0.603 2.405; O -1.633 -0.138 3.397; H -2.195 0.356 4.012; H -0.919 0.470 3.108; O 4.014 -3.619 3.073; H 3.758 -4.491 2.730; H 4.893 -3.750 3.464; O 3.553 -1.411 1.441; H 3.319 -0.768 2.154; H 3.826 -2.221 1.927; O 0.042 3.435 1.266; H 0.835 3.943 0.981; H -0.285 2.975 0.455; O 2.093 -2.328 4.596; H 2.800 -2.856 4.154; H 2.155 -2.532 5.542; O -1.902 -3.464 0.971; H -1.284 -3.759 0.271; H -1.353 -3.441 1.780; O -0.234 -2.548 3.129; H 0.537 -2.559 3.742; H -0.765 -1.766 3.393; O 0.310 2.451 -3.100; H 0.424 1.575 -3.531; H 1.209 2.802 -3.006; O 2.468 0.107 3.424; H 2.303 -0.682 3.998; H 2.897 0.772 3.981; O 0.445 -0.169 -4.059; H 1.323 -0.502 -4.307; H -0.118 -0.343 -4.831; O 0.162 -3.652 -0.946; H 0.759 -4.289 -1.365; H 0.691 -3.157 -0.279; O 2.290 4.930 0.536; H 2.290 5.132 -0.413; H 3.116 4.442 0.676"}], "run_times": ["a search by a learned potential (OrbMol-v2, with a cheap continuum), with single points by B3LYP-D4 in C-PCM water in PySCF, 3 runs (3 to 22 atoms): 18 to 140 s each on 8 vCPUs (AMD EPYC, Intel Xeon).", "relaxation of the likeliest forms by B3LYP-D4 in C-PCM water, in PySCF (22 atoms): 554 s on 8 vCPUs (AMD EPYC).", "a search by a learned potential (OrbMol-v2, with a cheap continuum), with single points and forces by B3LYP-D4 in C-PCM water in PySCF, 3 runs (22 to 34 atoms): 166 to 1,630 s each on 8 vCPUs (AMD EPYC).", "relaxation of the likeliest forms by B3LYP-D4 in C-PCM water, in PySCF, 2 runs (3 to 15 atoms): 17 to 188 s each on 4 vCPUs (AMD EPYC).", "vibrations by B3LYP-D4 in C-PCM water, in PySCF, 2 runs (3 to 15 atoms): 5 to 231 s each on 4 vCPUs (AMD EPYC).", "def2-TZVPD single points in PySCF, in four functionals in SMD water, and in ωB97M-V also in C-PCM and a vacuum, 12 runs (3 to 31 atoms): 11 to 1,879 s each on 4 vCPUs (AMD EPYC).", "vibrations by B3LYP-D4 in C-PCM water, in PySCF, 2 runs (19 to 28 atoms): 302 to 1,415 s each on 16 vCPUs (AMD EPYC, Intel Xeon).", "a search of outer waters by a learned potential (OrbMol-v2, with a cheap continuum), 7 runs (51 to 67 atoms): 808 to 1,383 s each on 32 vCPUs (AMD EPYC).", "relaxation with outer waters by B3LYP-D4 in C-PCM water, in PySCF, 6 runs (51 to 55 atoms): 582 to 1,444 s each on 16 vCPUs (AMD EPYC, Intel Xeon).", "vibrations with outer waters by B3LYP-D4 in C-PCM water, in PySCF, 17 runs (51 to 67 atoms): 1,480 to 3,641 s each on 32 vCPUs (AMD EPYC, Intel Xeon).", "def2-TZVPD single points in PySCF, in three functionals in SMD water, 6 runs (51 to 55 atoms): 637 to 1,897 s each on 16 vCPUs (AMD EPYC, Intel Xeon).", "relaxation of the likeliest forms by B3LYP-D4 in C-PCM water, in PySCF, 3 runs (31 to 34 atoms): 343 to 2,142 s each on 16 vCPUs (AMD EPYC, Intel Xeon).", "a search by a learned potential (OrbMol-v2, with a cheap continuum and a closed-shell stand-in for the centre), with single points and forces by B3LYP-D4 in C-PCM water in PySCF (31 atoms): 1,022 s on 8 vCPUs (AMD EPYC).", "vibrations by B3LYP-D4 in C-PCM water, in PySCF (31 atoms): 935 s on 32 vCPUs (AMD EPYC).", "relaxation with outer waters by B3LYP-D4 in C-PCM water, in PySCF (67 atoms): 1,642 s on 32 vCPUs (AMD EPYC).", "def2-TZVPD single points in PySCF, in three functionals in SMD water (67 atoms): 2,176 s on 32 vCPUs (Intel Xeon)."]}